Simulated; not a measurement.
{"formula": "CoC2PO4NH6", "space_group": "P-1", "property": "a calculation that gave no result", "of": {"calculation": "magnetocrystalline anisotropy", "settings": {"functional": "r2SCAN", "self-consistent": false}}, "method": {"name": "magnetocrystalline anisotropy, for the crystal as relaxed in r²SCAN+U+rVV10 (U = 2.3 eV on Co)", "program": "dft"}, "notes": ["The remaining notes are on the crystal's structure and ground state.", "In our tests on oxides, the gap in r²SCAN with a U missed measured ones by 0.5 eV on average, and was about as often too wide as too narrow.", "r²SCAN+U+rVV10 can choose the wrong magnetic order, or give one to a crystal that really has none."], "structure": {"cell": {"a": 5.07, "b": 10.638, "c": 10.676, "alpha": 67.27, "beta": 87.27, "gamma": 80.56}, "sites": [["N", "2i", 0.1521, 0.3774, 0.0907], ["N", "2i", 0.1455, 0.4102, 0.6215], ["H", "2i", -0.0084, 0.3352, 0.1523], ["H", "2i", -0.0099, 0.3752, 0.685], ["H", "2i", 0.087, 0.2899, 0.9507], ["H", "2i", 0.1407, 0.2539, 0.546], ["H", "2i", 0.1412, 0.5918, 0.6597], ["H", "2i", 0.2184, 0.4957, 0.2013], ["H", "2i", 0.2632, 0.432, 0.8866], ["H", "2i", 0.2923, 0.593, 0.5075], ["H", "2i", 0.3094, 0.391, 0.444], ["H", "2i", 0.3282, 0.3129, 0.1298], ["H", "2i", 0.3263, 0.5573, 0.0328], ["H", "2i", 0.3324, 0.3665, 0.6756], ["Co", "2i", 0.2104, 0.9885, 0.3599], ["Co", "2i", 0.2929, 0.9992, 0.8593], ["C", "2i", 0.0969, 0.3917, 0.9499], ["C", "2i", 0.1234, 0.5631, 0.5734], ["C", "2i", 0.1336, 0.3654, 0.5061], ["C", "2i", 0.1657, 0.5129, 0.0979], ["P", "2i", 0.2878, 0.816, 0.1673], ["P", "2i", 0.3307, 0.8291, 0.6763], ["O", "2i", 0.0187, 0.1549, 0.8419], ["O", "2i", 0.1595, 0.946, 0.7165], ["O", "2i", 0.2216, 0.8451, 0.5386], ["O", "2i", 0.3031, 0.6886, 0.7851], ["O", "2i", 0.374, 0.6666, 0.2638], ["O", "2i", 0.3887, 0.9157, 0.2254], ["O", "2i", 0.4114, 0.8452, 0.0265], ["O", "2i", 0.3754, 0.15, 0.3296]], "relaxed_in": "r²SCAN+U+rVV10 (U = 2.3 eV on Co)", "starting_structure": "a measured one from the Crystallography Open Database"}, "ground_state": {"method": "r²SCAN+U+rVV10", "program": "dft", "energy_above_hull_meV_per_atom": 81, "magnetic_order": "antiferromagnetic"}, "notes_on_the_results": {"notes": ["The anisotropy is not settled, since the spins' response to spin–orbit coupling comes out unstable. An unstable response may be the method's fault, or the calculated collinear order may be no minimum."]}, "run_times": {"this_calculation": ["r²SCAN single point with force-theorem magnetic anisotropy, stopped by an error, 3 runs (60 atoms, 20 k-points, spin-polarised): 2.7 to 4.0 min each on 16 vCPUs (AMD EPYC), summing to 10 min."]}}